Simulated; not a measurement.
{"formula": "LiHgZn2F8", "space_group": "Cmmm", "property": "orbital make-up of the electronic states", "method": {"name": "r²SCAN, with Löwdin's projections of the states", "program": "our DFT code", "known_error": "In our tests on 61 crystals, our DFT code and VASP agreed within 0.05 eV on a centre and 1 point on a share nine times in ten, but another choice of orbitals often changes a share by 10 to 60% of itself, and typically moves a centre by 0.1 eV, or by 0.3 for an early metal's d and 0.7 for a metal's p."}, "notes": ["Our DFT code projects the states on free atoms' orbitals, made orthogonal by Löwdin's method, and our own script averages over energy, so counts and shares are approximate.", "A shell's centre is the mean energy of the middle 80% of its filled states, over all its element's atoms, and its marks are the means around their 10% and 90% points. Its count includes its share of the bonds, so a formally empty shell has one too.", "What a shell has below the lowest energy that is counted, as in the 2s bands of N, O and F, is left out, so its count can be short.", "In our tests against measurement (in arXiv:1505.05245 and arXiv:2007.11150), r²SCAN put the d states of Zn and Cd 1.6 to 3.2 eV too high.", "Energies are from the valence-band top, and states are counted down to −12 eV, or −17 for Hg 5d and Zn 3d. A shell may have gaps between its marks, so its centre is a mean and needn't be a level. Weight in a distant band can pull a mark far out, and the centre too.", "The shares of the highest filled and the lowest empty state are means over any states that are degenerate with them. Those within 0.3 eV can differ, since a flatter band nearby can outweigh that state.", "The rest of the states lies in shells that aren't named, such as most elements' outer s, or in no orbital, as between the atoms. Most metals' empty p shells aren't projected on, so their neighbours' counts and shares take in part of that weight.", "These states are calculated without spin–orbit coupling, which would split Hg 5d.", "The remaining notes are on the crystal's structure and ground state.", "r²SCAN can choose the wrong magnetic order, or give one to a crystal that really has none."], "caution": "The crystal's structure or ground state is in some doubt; see the notes after the results.", "structure": {"cell": {"a": 6.804, "b": 7.123, "c": 6.179}, "sites": [["Li", "2a", 0, 0, 0], ["Hg", "2d", 0, 0, 0.5], ["Zn", "4l", 0, 0.5, 0.2387], ["F", "4i", 0, 0.3116, 0], ["F", "4j", 0, 0.327, 0.5], ["F", "8o", 0.1995, 0, 0.2383]], "relaxed_in": "r²SCAN", "starting_structure": "a calculated one from the Alexandria database"}, "values": {"filled_shells": {"Hg 5d": {"electrons_per_atom": 9.6, "centre_eV": -4.94, "lower_mark_eV": -6.6, "upper_mark_eV": -1.6}, "Zn 3d": {"electrons_per_atom": 9.9, "centre_eV": -3.13, "lower_mark_eV": -4.5, "upper_mark_eV": -0.9}, "F 2p": {"electrons_per_atom": 5.7, "centre_eV": -2.67, "lower_mark_eV": -5.1, "upper_mark_eV": -0.8}}, "shares_within_0.3_eV_of_the_valence_band_top_percent": {"F 2p": 65, "Zn 3d": 28, "Hg 5d": 6, "the rest": 1}, "shares_within_0.3_eV_of_the_conduction_band_bottom_percent": {"F 2p": 63, "Hg 5d": 29, "Zn 3d": 7, "the rest": 1}, "shares_of_the_highest_filled_state_percent": {"F 2p": 67, "Hg 5d": 16, "Zn 3d": 16, "the rest": 1}, "shares_of_the_lowest_empty_state_percent": {"F 2p": 62, "Hg 5d": 30, "Zn 3d": 6, "the rest": 1}}, "ground_state": {"method": "r²SCAN", "program": "our DFT code", "energy_above_hull_meV_per_atom": 34, "magnetic_order": "antiferromagnetic"}, "notes_on_the_results": {"notes": ["The remaining notes are on the crystal's structure and ground state.", "In r²SCAN, a gap as narrow as this crystal's is often half the real one, or less."]}, "run_times": {"this_property": ["Our DFT code, r²SCAN single point with density of states (24 atoms, 96 k-points, 704-point k-mesh for the density of states, spin-polarised): 92 s on 16 vCPUs (Intel Xeon)."]}}